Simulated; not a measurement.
{"formula": "Ca(NH3BH3)2(BH4)2", "space_group": "Aea2", "property": "refractive index and optical absorption", "method": {"name": "r²SCAN+rVV10 by independent particles, moved to HSE06's gap, without excitons, local fields, phonons or spin–orbit coupling", "program": "dft", "known_error": "In our tests on 54 crystals with direct gaps over 1.2 eV, it missed the refractive index measured below the gap by 3% on average, while Abbe numbers were about a quarter too high, and absorption near the edge was often only half the measured."}, "notes": ["Local fields would lower the index and the absorption most for light polarised perpendicular to its layers. In our tests on four layered semiconductors, that index less the one within the layers was 0.2 to 0.6 too high, so a large birefringence may be half the real one, and a small one many times too small or of the wrong sign.", "The onsets share the error of HSE06's gap. In our tests on 19 crystals other than halides to which it gave over 6 eV, HSE06 missed the measured gap, mostly an edge of absorption, by 0.65 eV on average, and was usually too narrow.", "Coordinates of k are in the reciprocal axes of the conventional cell.", "The remaining notes are on the crystal's structure and ground state.", "The gap in r²SCAN+rVV10 is typically 20 to 30% too narrow, by our tests."], "values": {"refractive_index_at_long_wavelengths": 1.61, "electronic_permittivity": 2.61, "refractive_index_at_589_nm": 1.63, "refractive_index_at_589_nm_by_polarisation": {"along a": 1.63, "along b": 1.62, "along c": 1.65}, "birefringence_at_long_wavelengths": 0.028, "birefringence_at_589_nm": 0.03, "abbe_number": 50, "onset_of_direct_absorption_at_1_per_μm_eV": 7.14, "onset_above_band_gap_eV": 0.06, "onset_of_direct_absorption_at_10_per_μm_eV": 7.39, "direct_absorption_at_589_nm_per_μm": 0, "efficiency_of_an_ideal_solar_cell_0.5_μm_thick_by_direct_absorption_percent": 0.0}, "structure": {"cell": {"a": 8.055, "b": 12.966, "c": 8.037}, "sites": [["Ca", "4a", 0, 0, 0.004], ["B", "8b", 0.062, 0.2144, 0.0766], ["B", "8b", 0.2266, 0.492, 0.2319], ["N", "8b", 0.0008, 0.1822, 0.4925], ["H", "8b", 0.0685, 0.1952, 0.3868], ["H", "8b", 0.0599, 0.3334, 0.6244], ["H", "8b", 0.0727, 0.1394, 0.5712], ["H", "8b", 0.0958, 0.364, 0.9582], ["H", "8b", 0.1308, 0.0108, 0.2729], ["H", "8b", 0.1392, 0.1658, 0.9726], ["H", "8b", 0.1535, 0.2357, 0.1912], ["H", "8b", 0.1414, 0.0662, 0.7684], ["H", "8b", 0.1792, 0.4136, 0.3029], ["H", "8b", 0.2147, 0.4789, 0.0819]], "relaxed_in": "r²SCAN+rVV10", "starting_structure": "a calculated one from the Open Quantum Materials Database"}, "ground_state": {"method": "r²SCAN+rVV10", "program": "dft", "energy_above_hull_meV_per_atom": 21, "magnetic_order": "none"}, "notes_on_the_results": {"notes": ["Every transition is moved up by 0.98 eV, which makes the least direct gap 7.11 eV, as in HSE06. The band gap in HSE06 is 7.08 eV, and without phonons nothing is absorbed between the two.", "The transition across r²SCAN+rVV10's least direct gap, at the zone-boundary point k = (0, 1, 0), is weak: its Kane energy 2|p|²/m is 0.94 eV, as a mean over polarisations (2.8 along a, 0.00 along b and 0.00 along c). The first transition at that point whose mean Kane energy is 1 eV or more lies 0.68 eV higher.", "Some polarisation reaches 1 per μm at 7.11 eV, and at 7.23 eV all of them do, a spread of 0.13 eV. By axis, it is first reached at 7.11 eV along a, 7.19 eV along b and 7.23 eV along c.", "Up to 14 eV, the mean ε₂, smoothed by 0.1 eV, has peaks of 3.5 at 9.1 eV, 3.4 at 10.4 eV and 3.6 at 11.3 eV."]}, "run_times": {"this_property": ["HSE06 single point with band energies (54 atoms, 3×3×3 k-mesh, bands at 5 k-points): 15 s on 16 vCPUs (AMD EPYC).", "r²SCAN+rVV10 single point with independent-particle optics (54 atoms, 48 k-points, 182 bands, k·p interpolation between the k-points): 47 s on 16 vCPUs (Intel Xeon).", "r²SCAN+rVV10 single point with independent-particle optics (54 atoms, 48 k-points, 1 k-point for the optics, 96 empty bands): 11 s on 16 vCPUs (AMD EPYC).", "Together these used 19 vCPU-minutes."]}}